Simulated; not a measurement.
{"material": "amorphous SiO₂/largely crystalline HfO₂ with an oxide layer of 50% Ca and 50% Mg, at 10.9×10¹⁴ cations/cm²", "family": "thinner and thicker dipole layers between amorphous silica and largely crystalline hafnia", "design": {"dopant": "Ca", "codopant": "Mg", "share": 50, "cations": 12}, "added_cations_1e14_per_cm2": {"Ca": 5.44, "Mg": 5.44}, "method": "Learned potentials made this structure. NEP89 quenched the two films, and PET-MAD relaxed them, and then, with every mass set to 25 u, melted the middle of the stack at 5000 K, held it at 3200 K for 4.5 ps, cooled it to 1400 K in 9 ps and then to 100 K, and relaxed it. r²SCAN at 500 eV (PAW, Γ point, dipole correction) then relaxed it for up to 12 steps, towards 0.12 eV/Å. Atoms tagged 0 stayed where the potentials put them, and those tagged 2 moved as one body. The undoped stacks' and crystalline oxides' values were calculated beforehand in the DFT code, with the same PAW files. A threshold shift is the vacuum step of a blank, which is the same stack with a layer of HfO₂, less this stack's. The blank's layer has as many cations as this one. What HSE06 adds to the blank is taken from a blank with eight. No cell was tested for whether bonds still join the silica to the hafnia.", "check_against_measurements": "At this dose the method failed its check. With La, Al and Y, mean shifts from the blank were 0.37 V off, where predicting no shift gives 0.29, though the three came out in the measured order. From the stack with no layer, which wasn't the check's zero, they were 0.20 V off. The measured values were interpolated or scaled from other doses, and the other elements and quantities are unchecked at this one. No measured shift was compared for Ca. Measured with Mg alone, in other stacks: −0.2 V (Ritzenthaler et al., ICICDT 2015) and −0.5 V (Sato et al., VLSI Symposium 2008), both at unknown doses.", "limits": "There is no silicon channel, gate metal or fixed charge, and the layer was put at the interface by hand. The potentials have no explicit long-range electrostatics. PET-MAD's energies favour large dipoles more than r²SCAN's do, so it probably exaggerates differences between layers. The slab's free faces can set its gap. The melt's height is fixed by an assumed volume for each oxide, which the added thickness mostly repeats.", "note": "This is one small glass. Its step scatters from glass to glass by 0.6 to 1.2 V, depending on the layer, so only the mean of many is a prediction. A state's shares are as the DFT code divides it among the atoms, and another division would give other shares.", "zero_of_the_shifts": "The blank only adds HfO₂ to HfO₂, which should shift nothing, yet its vacuum step lies 0.41 ± 0.05 V from that of the stack with no layer, for an unknown cause. So the zero of these shifts is unsure by about that much, and those from the blank were mostly more negative than the measured ones.", "threshold_shift_of_all_cells_V": {"mean": -1.0, "standard_error": 0.08, "cells": 127, "mean_from_the_stack_with_no_layer": -0.579}, "r2SCAN": {"vacuum_step_hafnia_less_silica_eV": -1.508, "slab_gap_eV": 4.338, "highest_filled_state_shares": {"Si": 0.01, "O": 0.94, "Hf": 0.02, "Mg": 0.01, "Ca": 0.03}, "lowest_empty_state_shares": {"Si": 0.0, "O": 0.41, "Hf": 0.58, "Mg": 0.0, "Ca": 0.0}, "threshold_shift_V": -1.074, "largest_force_left_eV_per_angstrom": 0.109, "dopants": {"Ca": {"effective_coordination_number": 4.69, "oxygen_bond_angstrom": 2.319, "share_of_its_oxygens_on_Si": 0.42, "share_of_its_oxygens_on_Hf": 0.62}, "Mg": {"effective_coordination_number": 4.45, "oxygen_bond_angstrom": 2.036, "share_of_its_oxygens_on_Si": 0.62, "share_of_its_oxygens_on_Hf": 0.58}}, "Si_O_Si_bridges": 39, "oxygens_on_one_Si": 18, "O_O_bonds": 0}, "structure_from_the_learned_potentials": {"cell_angstrom": [10.5, 10.5, 29.0], "elements": "Si O O O O O Si O O O O O Si Si O Si O O O Si O O O Si O Si Si Si O O Si Si O Si Si Si O O O Si Si O Si O O Si O O O O O Si O Si O O O O Si O Si O Si O O O O O O O O O O O O O O O Hf Hf O O O O O Hf Hf Hf Hf O O O O O O O Hf O Hf Hf O Hf O Hf Hf O O O O O Hf O O O O O O Hf O O O Hf O O Hf Hf O Hf O O Hf O Hf Hf O Hf O O O O O O Hf Hf Mg O O Ca Ca O O O Mg Mg O Ca Mg O O O O Ca O O Mg Ca Ca Mg", "tags": "110111110011111110000100100001110110001000001000001010101010001011100111111222121221212111212211212222212221112112122112121111122212212211122211111111111111111111111111", "positions_angstrom": [[0.416, 0.495, 11.125], [3.417, 7.944, 9.687], [5.498, 1.942, 7.615], [8.856, 2.981, 13.041], [6.289, 2.305, 12.586], [4.848, 7.64, 11.753], [2.435, 6.783, 9.2], [4.006, 10.441, 18.138], [8.62, 5.064, 6.515], [3.021, 6.167, 7.822], [0.349, 1.331, 12.519], [10.074, 5.101, 10.9], [4.785, 8.473, 10.378], [4.16, 9.789, 14.623], [1.394, 4.184, 12.331], [1.108, 5.511, 11.485], [8.011, 6.702, 11.473], [2.45, 4.68, 5.612], [6.457, 4.384, 7.844], [3.416, 8.642, 6.076], [3.221, 0.674, 7.255], [8.317, 5.761, 9.028], [1.993, 8.897, 6.872], [6.089, 3.212, 6.793], [4.392, 2.927, 14.424], [8.752, 9.887, 7.137], [2.376, 6.126, 6.307], [6.188, 8.374, 7.627], [5.011, 3.895, 5.789], [3.843, 1.755, 9.724], [4.912, 1.875, 13.336], [3.501, 0.731, 10.921], [9.232, 0.253, 5.838], [8.454, 5.466, 10.603], [4.274, 1.015, 16.923], [0.744, 7.982, 7.399], [3.233, 3.182, 7.608], [9.786, 8.64, 7.31], [1.004, 7.511, 8.923], [7.53, 5.58, 7.631], [8.826, 3.444, 6.416], [0.48, 1.343, 7.455], [0.002, 1.269, 5.896], [3.533, 9.895, 5.046], [2.896, 9.229, 13.763], [3.462, 3.5, 6.008], [7.404, 2.807, 5.945], [4.726, 8.61, 7.01], [8.807, 0.345, 8.457], [3.287, 2.171, 5.102], [1.186, 6.902, 12.296], [3.953, 1.818, 8.157], [10.064, 9.705, 11.009], [2.821, 0.724, 5.649], [5.303, 0.322, 13.959], [9.991, 2.781, 5.489], [4.551, 10.024, 10.799], [9.069, 2.975, 7.958], [7.388, 3.526, 12.606], [6.768, 6.92, 7.209], [9.789, 1.638, 8.516], [0.836, 6.633, 6.469], [8.672, 8.855, 14.92], [7.237, 9.408, 6.963], [7.632, 4.117, 11.08], [10.357, 1.78, 10.061], [3.414, 0.306, 15.697], [3.229, 7.18, 5.395], [1.272, 0.677, 5.135], [8.703, 10.247, 14.069], [3.72, 1.555, 12.292], [5.986, 8.43, 9.258], [0.347, 3.196, 15.15], [5.834, 1.173, 16.579], [3.752, 1.766, 20.361], [10.118, 5.386, 23.905], [2.061, 5.392, 23.944], [7.629, 3.644, 22.136], [2.457, 9.103, 18.665], [0.913, 0.136, 23.525], [3.587, 5.42, 20.096], [10.155, 3.635, 21.948], [2.062, 8.885, 23.944], [3.729, 8.916, 20.27], [4.862, 5.398, 23.886], [5.246, 7.184, 19.641], [3.493, 8.89, 22.41], [10.136, 3.674, 19.78], [2.628, 5.284, 18.369], [6.218, 9.055, 19.562], [4.864, 1.897, 23.888], [9.133, 5.784, 16.78], [10.155, 7.138, 21.948], [4.904, 7.142, 21.927], [4.11, 5.183, 16.927], [9.602, 8.054, 18.076], [8.746, 5.393, 22.432], [3.77, 7.337, 18.223], [8.745, 1.893, 22.432], [0.913, 7.138, 23.526], [7.631, 7.145, 22.136], [6.154, 0.146, 23.52], [4.863, 8.895, 23.884], [3.599, 6.97, 16.024], [0.914, 3.637, 23.527], [2.375, 0.138, 22.126], [4.903, 3.641, 21.931], [2.047, 8.37, 16.678], [8.055, 7.705, 14.026], [6.298, 5.428, 19.76], [6.155, 3.644, 23.519], [9.209, 5.502, 20.11], [8.681, 0.278, 18.367], [7.303, 5.395, 23.949], [9.543, 1.874, 20.355], [2.377, 3.641, 22.129], [10.118, 8.894, 23.904], [0.194, 6.969, 16.692], [1.01, 8.87, 20.089], [2.065, 1.887, 23.944], [6.698, 4.038, 17.048], [6.155, 7.145, 23.516], [1.325, 3.762, 18.731], [3.642, 2.471, 17.217], [7.776, 8.968, 18.225], [9.899, 1.542, 14.426], [6.786, 7.149, 18.027], [3.494, 1.89, 22.412], [7.306, 1.897, 23.954], [7.627, 0.147, 22.138], [7.632, 5.272, 18.225], [7.303, 8.896, 23.95], [3.493, 5.392, 22.412], [5.067, 0.327, 19.9], [2.374, 7.14, 22.125], [8.745, 8.896, 22.43], [1.112, 6.593, 18.648], [8.822, 3.502, 18.371], [8.872, 8.875, 20.283], [4.902, 0.143, 21.931], [10.123, 1.887, 23.9], [10.153, 0.134, 21.945], [10.236, 7.355, 19.913], [10.14, 0.06, 19.731], [7.584, 1.984, 17.695], [1.985, 0.245, 10.752], [6.323, 1.658, 19.284], [2.29, 4.253, 14.368], [1.297, 2.062, 17.016], [10.241, 8.33, 15.206], [4.836, 8.536, 15.378], [8.304, 1.928, 15.678], [7.067, 0.477, 15.198], [3.075, 7.508, 12.742], [3.6, 6.27, 14.188], [5.083, 3.5, 19.728], [1.46, 9.505, 15.182], [0.551, 0.55, 15.593], [6.959, 4.614, 13.701], [1.225, 0.302, 18.528], [1.766, 5.79, 16.262], [8.584, 4.147, 15.322], [7.742, 9.277, 16.204], [2.194, 5.605, 10.268], [10.335, 3.117, 11.734], [6.366, 6.684, 13.108], [9.59, 8.045, 12.25], [5.03, 3.578, 16.185]]}, "structure_after_r2SCAN": {"cell_angstrom": [10.5, 10.5, 29.0], "elements": "Si O O O O O Si O O O O O Si Si O Si O O O Si O O O Si O Si Si Si O O Si Si O Si Si Si O O O Si Si O Si O O Si O O O O O Si O Si O O O O Si O Si O Si O O O O O O O O O O O O O O O Hf Hf O O O O O Hf Hf Hf Hf O O O O O O O Hf O Hf Hf O Hf O Hf Hf O O O O O Hf O O O O O O Hf O O O Hf O O Hf Hf O Hf O O Hf O Hf Hf O Hf O O O O O O Hf Hf Mg O O Ca Ca O O O Mg Mg O Ca Mg O O O O Ca O O Mg Ca Ca Mg", "tags": "110111110011111110000100100001110110001000001000001010101010001011100111111222121221212111212211212222212221112112122112121111122212212211122211111111111111111111111111", "positions_angstrom": [[0.491, 0.529, 11.079], [3.474, 7.903, 9.732], [5.498, 1.942, 7.615], [8.983, 2.993, 13.074], [6.438, 2.291, 12.572], [4.986, 7.64, 11.765], [2.461, 6.789, 9.204], [4.486, 10.326, 18.138], [8.62, 5.064, 6.515], [3.021, 6.167, 7.822], [0.471, 1.369, 12.466], [10.112, 5.179, 10.918], [4.855, 8.453, 10.39], [4.436, 9.691, 14.591], [1.439, 4.232, 12.349], [1.154, 5.553, 11.496], [8.039, 6.763, 11.473], [2.45, 4.68, 5.612], [6.457, 4.384, 7.844], [3.416, 8.642, 6.076], [3.221, 0.674, 7.255], [8.317, 5.756, 9.035], [1.993, 8.897, 6.872], [6.089, 3.212, 6.793], [4.584, 2.818, 14.443], [8.752, 9.887, 7.137], [2.376, 6.126, 6.307], [6.188, 8.374, 7.627], [5.011, 3.895, 5.789], [3.885, 1.766, 9.728], [5.086, 1.796, 13.321], [3.579, 0.724, 10.919], [9.232, 0.253, 5.838], [8.484, 5.514, 10.617], [4.644, 0.923, 16.925], [0.744, 7.982, 7.399], [3.233, 3.182, 7.608], [9.786, 8.64, 7.31], [1.035, 7.53, 8.927], [7.53, 5.58, 7.631], [8.826, 3.444, 6.416], [0.48, 1.343, 7.455], [0.002, 1.269, 5.896], [3.533, 9.895, 5.046], [3.13, 9.168, 13.782], [3.462, 3.5, 6.008], [7.404, 2.807, 5.945], [4.726, 8.61, 7.01], [8.807, 0.345, 8.457], [3.287, 2.171, 5.102], [1.276, 6.951, 12.288], [3.953, 1.818, 8.157], [10.111, 9.762, 10.939], [2.821, 0.724, 5.649], [5.528, 0.245, 13.888], [9.991, 2.781, 5.489], [4.612, 10.01, 10.773], [9.069, 2.975, 7.958], [7.504, 3.534, 12.65], [6.768, 6.92, 7.209], [9.789, 1.638, 8.516], [0.836, 6.633, 6.469], [8.996, 8.724, 14.971], [7.237, 9.408, 6.963], [7.718, 4.151, 11.133], [10.406, 1.807, 10.038], [3.761, 0.163, 15.745], [3.229, 7.18, 5.395], [1.272, 0.677, 5.135], [9.028, 10.098, 14.072], [3.857, 1.515, 12.302], [6.032, 8.425, 9.254], [0.613, 3.143, 15.11], [6.173, 1.14, 16.493], [4.271, 1.66, 20.375], [10.693, 5.284, 23.918], [2.636, 5.29, 23.957], [8.204, 3.541, 22.149], [2.951, 8.967, 18.65], [1.488, 0.034, 23.538], [4.099, 5.322, 20.056], [10.731, 3.533, 21.96], [2.638, 8.783, 23.957], [4.238, 8.796, 20.261], [5.438, 5.296, 23.899], [5.728, 7.069, 19.62], [4.069, 8.788, 22.422], [10.614, 3.571, 19.788], [3.102, 5.158, 18.344], [6.719, 8.945, 19.608], [5.44, 1.795, 23.9], [9.539, 5.661, 16.768], [10.73, 7.035, 21.961], [5.479, 7.04, 21.94], [4.544, 5.092, 16.854], [10.038, 7.897, 18.113], [9.321, 5.291, 22.445], [4.24, 7.238, 18.178], [9.321, 1.791, 22.445], [1.489, 7.036, 23.539], [8.206, 7.043, 22.149], [6.729, 0.044, 23.532], [5.438, 8.793, 23.896], [3.946, 6.846, 15.971], [1.49, 3.535, 23.54], [2.95, 0.036, 22.139], [5.478, 3.539, 21.944], [2.438, 8.242, 16.661], [8.353, 7.564, 14.1], [6.785, 5.31, 19.785], [6.731, 3.542, 23.532], [9.714, 5.397, 20.143], [9.195, 0.164, 18.365], [7.878, 5.293, 23.962], [10.069, 1.763, 20.357], [2.953, 3.539, 22.142], [10.694, 8.792, 23.917], [0.597, 6.83, 16.717], [1.525, 8.756, 20.071], [2.64, 1.785, 23.957], [7.102, 3.929, 17.09], [6.731, 7.043, 23.529], [1.78, 3.664, 18.727], [4.004, 2.369, 17.242], [8.25, 8.867, 18.276], [10.189, 1.493, 14.416], [7.259, 7.04, 18.073], [4.07, 1.788, 22.425], [7.881, 1.795, 23.967], [8.203, 0.045, 22.15], [8.086, 5.144, 18.245], [7.878, 8.794, 23.963], [4.069, 5.29, 22.425], [5.55, 0.199, 19.9], [2.95, 7.038, 22.138], [9.321, 8.794, 22.443], [1.588, 6.462, 18.65], [9.277, 3.382, 18.403], [9.402, 8.786, 20.302], [5.477, 0.041, 21.944], [10.698, 1.785, 23.913], [10.729, 0.032, 21.958], [10.742, 7.244, 19.928], [10.662, -0.046, 19.721], [8.036, 1.876, 17.672], [2.06, 0.251, 10.742], [6.791, 1.51, 19.224], [2.546, 4.173, 14.3], [1.667, 1.985, 16.98], [10.557, 8.225, 15.3], [5.184, 8.409, 15.228], [8.613, 1.842, 15.655], [7.387, 0.37, 15.17], [3.21, 7.465, 12.729], [3.828, 6.201, 14.119], [5.591, 3.376, 19.725], [1.742, 9.41, 15.236], [0.887, 0.508, 15.535], [7.071, 4.596, 13.774], [1.708, 0.174, 18.468], [2.164, 5.641, 16.259], [8.858, 4.108, 15.276], [8.089, 9.194, 16.257], [2.212, 5.6, 10.257], [10.405, 3.153, 11.716], [6.497, 6.722, 13.208], [9.662, 8.103, 12.187], [5.427, 3.456, 16.15]]}, "run_times": ["melt and quench of 2 cells with the learned potential PET-MAD, 64 runs (168 atoms): 3,122 to 6,261 s each on 4 vCPUs (AMD EPYC, Intel Xeon).", "r²SCAN relaxation, 127 runs (168 atoms): 114 to 1,164 s each on 16 vCPUs (AMD EPYC, Intel Xeon).", "HSE06 single point, 4 runs (168 atoms): 612 to 856 s each on 16 vCPUs (AMD EPYC, Intel Xeon)."]}